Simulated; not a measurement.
{"formula": "C12H22B12Cl12N4", "space_group": "P-1", "property": "spin–orbit splittings at the band edges", "method": {"name": "r²SCAN with spin–orbit coupling", "program": "dft", "known_error": "In our tests on 11 semiconductors with no atom heavier than tellurium, r²SCAN's split-off energies were typically 5% under the measured ones (in Carrier and Wei, arXiv:cond-mat/0403409), while its gaps are usually too narrow, and its spin splittings have had only one test against measurement (Sakano et al., arXiv:1205.3005)."}, "notes": ["The bands, and so the gap, were made self-consistent with spin–orbit coupling, with no atom moved.", "The crystal has an inversion, which with time reversal keeps every level twofold, so no band's spins are split.", "Coordinates of k are in the reciprocal axes of the conventional cell.", "The remaining notes are on the crystal's structure and ground state.", "In a crystal of molecules, the gap in r²SCAN+rVV10 was typically 35 to 45% narrower than by G₀W₀ in our tests."], "structure": {"cell": {"a": 9.432, "b": 9.471, "c": 9.982, "alpha": 104.23, "beta": 107.63, "gamma": 103.06}, "sites": [["C", "2i", 0.05, 0.272, 0.3192], ["C", "2i", 0.0879, 0.011, 0.2731], ["C", "2i", 0.0489, 0.7453, 0.5877], ["C", "2i", 0.2135, 0.9601, 0.2866], ["C", "2i", 0.3016, 0.2136, 0.3679], ["C", "2i", 0.5047, 0.0867, 0.3672], ["H", "2i", 0.0246, 0.2788, 0.5284], ["H", "2i", 0.0357, 0.0515, 0.7684], ["H", "2i", 0.0228, 0.7543, 0.7979], ["H", "2i", 0.1317, 0.3885, 0.3593], ["H", "2i", 0.1141, 0.664, 0.5927], ["H", "2i", 0.1342, 0.861, 0.6317], ["H", "2i", 0.2204, 0.8453, 0.2567], ["H", "2i", 0.379, 0.3308, 0.4112], ["H", "2i", 0.4127, 0.8244, 0.5282], ["H", "2i", 0.5098, 0.9739, 0.3692], ["H", "2i", 0.4669, 0.8928, 0.7259], ["B", "2i", 0.3016, 0.4619, 0.9239], ["B", "2i", 0.3864, 0.3492, 0.0236], ["B", "2i", 0.41, 0.5439, 0.1206], ["B", "2i", 0.3979, 0.3399, 0.8478], ["B", "2i", 0.4352, 0.6545, 0.0031], ["B", "2i", 0.4288, 0.5274, 0.8351], ["N", "2i", 0.1457, 0.1693, 0.3236], ["N", "2i", 0.3456, 0.0884, 0.3465], ["Cl", "2i", 0.0937, 0.4227, 0.8453], ["Cl", "2i", 0.2661, 0.1863, 0.0434], ["Cl", "2i", 0.3181, 0.5895, 0.2519], ["Cl", "2i", 0.286, 0.171, 0.686], ["Cl", "2i", 0.3675, 0.8163, 0.0033], ["Cl", "2i", 0.3553, 0.5533, 0.6577]], "relaxed_in": "r²SCAN+rVV10", "starting_structure": "a measured one from the Crystallography Open Database"}, "values": {"r²SCAN_gap_without_the_coupling_eV": 3.91, "r²SCAN_gap_with_the_coupling_eV": 3.91, "valence_top_at": "zone-boundary point k = (0, 0.5, −0.5)", "conduction_bottom_at": "Γ", "valence_spin_splitting_meV": 0, "valence_spin_splitting_coefficient_α_eV_Å": 0, "conduction_spin_splitting_meV": 0, "conduction_spin_splitting_coefficient_α_eV_Å": 0}, "ground_state": {"method": "r²SCAN+rVV10", "program": "dft", "energy_above_hull_meV_per_atom": 157, "magnetic_order": "none"}, "notes_on_the_results": {"notes": ["Without the coupling, neither edge is a threefold level that lies clear of the other bands, so no split-off energy is given."]}, "run_times": {"this_property": ["r²SCAN single point, 2 runs (62 atoms): 17 s (18 k-points) and 30 s (4×4×4 k-mesh) on 16 vCPUs (Intel Xeon).", "r²SCAN single point with band energies, 2 runs (62 atoms, 18 k-points): 22 s (bands at 14 k-points) and 90 s (bands at 76 k-points) on 16 vCPUs (Intel Xeon).", "r²SCAN+SOC single point with band energies (62 atoms, 18 k-points, with a search for the band edges over many further k-points): 67 s on 16 vCPUs (Intel Xeon).", "Together these used 60 vCPU-minutes."]}}